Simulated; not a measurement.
{"property": "adsorption energy", "adsorbate": "SiH4", "adsorbate_name": "silane", "adsorbate_formula": "H4Si", "surface": "W(110), with half a layer of O in threefold hollows (2×1)", "series": ["Adsorption of the hydrides of Si, P, S and Cl on W(110), with half a layer of O in threefold hollows (2×1), changing the element", "Adsorption of the chlorosilanes on W(110), with half a layer of O in threefold hollows (2×1), changing the number of Cl", "Adsorption of the methylsilanes on W(110), with half a layer of O in threefold hollows (2×1), changing the number of methyl groups", "Adsorption of the dimethylaminosilanes on W(110), with half a layer of O in threefold hollows (2×1), changing the number of amino groups", "Adsorption of the compounds SiX4 on W(110), with half a layer of O in threefold hollows (2×1), changing the ligands", "Adsorption of the compounds MH4 on W(110), with half a layer of O in threefold hollows (2×1), changing the central atom M", "Adsorption of SiH4 on metals with adsorbed O, changing the metal, with its usual cover of O"], "definition": "The energy of the slab with one adsorbate, less those of the relaxed clean slab and the free adsorbate, so that a negative one means binding. It has no zero-point, thermal or spin–orbit term.", "method": "Plane-wave PAW DFT, with a dipole correction and Gaussian smearing of 0.2 eV, extrapolated to none. r²SCAN+rVV10 relaxed the slabs at a cutoff of 570 eV with a Γ-centred 3×3 mesh. rev-vdW-DF2, vdW-DF2 and RPBE each relaxed the lowest structure and its references again, with no search of its own (so a looser form may be lower in it) and with the slab scaled to its own lattice, at 510 eV (570 for vdW-DF2). The free adsorbate is in a box, at Γ with 0.01 eV of smearing. The DFT code's cutoffs are the middle of a smooth edge, and its single points have its search for lower electronic states. The slab's runs have no spin.", "slab": "The slab was cut from the bulk crystal, with 4 atomic layers. The lowest 2 are held at the bulk's places. Its cell has 64 W and 8 O, and one adsorbate on one side, which is 0.88 per nm².", "search": "The learned potential PET-MAD with D3 and another learned potential proposed poses from 208 starts and 48 further moves. DFT took a few steps in 21 trials, and went on to relax 11. The search was for the whole molecule, and didn't look for its reactions, whose products may lie much lower. Whichever whole structure was lowest was relaxed further, with a tolerance of 0.005 eV/Å, and 2 that then reacted were dropped, with any similar ones. Starts were put in contact, so a barrier may lie between the gas and a structure here.", "known_errors": "This sort of face wasn't checked against measurements. On others r²SCAN+rVV10 mostly bound small adsorbates too strongly, with mean errors of 23% for atoms, radicals and CO on bare metals, 31% for other molecules there and 41% on bare conducting compounds. Against the RPA on its own structures, on Cu, Ru, Mo and TiN, r²SCAN+rVV10 bound molecules more strongly by 0.42 eV on average (44%, in 38 cases), and atoms and radicals by 0.45 eV (12%, in 17). rev-vdW-DF2 did so by 21% and 13%. In 70 random cases, two searches that were at least as thorough as this one differed by over 0.05 eV in five (by up to 1.2 eV, or about 50%), and in a sixth only one of them found a minimum with the molecule whole. So a lower structure is missed in a few per cent or more. In 25 cases, 1.3 to 2 times the area moved the energy by 0.02 eV on average (1%), and 0.19 at most. On ten metallic faces two more held layers moved CO's and O's energies by 0.06 eV on average (2%), and by 0.13 at most.", "outcome": "Each start reacted when DFT relaxed it, or ended in or near a structure that reacted when it was relaxed further, so there is no value for the whole adsorbate. The rest is for the lowest product of those starts or of the same at other sites, which needn't be the lowest that there is.", "energy_of_that_product_eV": {"r²SCAN+rVV10": -1.55, "rev-vdW-DF2": -1.32, "vdW-DF2": -0.39, "RPBE": -0.67}, "agreement": "The 4 functionals agree on the sign. They span 1.16 eV, or 75% of r²SCAN+rVV10's value.", "in_r²SCAN+rVV10": {"geometry": {"about": "A bond here is a distance within 0.4 Å of the sum of two covalent radii, or 0.3 Å with H.", "binding": "It is split into SiH3 (bonded to the surface's W) and H (bonded to the surface's W). Within the adsorbate 1 Si–H bond opened.", "bonds_to_the_surface": {"adsorbate Si (which had bonds to 4 H) to surface W (which had 1 O among its neighbours)": {"ang": [2.57, 2.68], "bond_index_ICOBI": [0.57, 0.28]}, "adsorbate H (which had bonds to 1 Si) to surface W (which had 1 O among its neighbours)": {"ang": [1.89, 1.9, 1.96], "bond_index_ICOBI": [0.31, 0.25, 0.24]}, "adsorbate Si (which had bonds to 4 H) to surface W (which had 2 O among its neighbours)": {"ang": [2.98], "bond_index_ICOBI": [0.14]}}, "height_of_its_lowest_Si_over_the_outermost_O_ang": 1.06, "its_most_changed_bonds_free_and_adsorbed_ang": {"Si–H": [[1.481, 1.656], [1.481, 1.485], [1.481, 1.484]]}, "largest_move_in_the_slab_but_for_H_ang": {"O": 0.18}, "shortest_distance_to_its_periodic_images_ang": 6.6}, "rVV10's_term_within_the_whole_eV": -0.33, "bader_charges_e": {"net_on_the_adsorbate's_atoms": -0.59, "at_its_closest_bonds_before_and_after": {"adsorbate H (which had bonds to 1 Si)": [-0.69, -0.42], "surface W (which had 1 O among its neighbours)": [0.38, 0.53], "adsorbate Si (which had bonds to 4 H)": [2.77, 1.73], "surface W (which had 2 O among its neighbours)": [0.65, 0.68]}}, "dipole_of_the_free_adsorbate_debye": 0.0, "work_function_clean_and_covered_eV": [5.13, 5.05], "d_band_centre_of_the_clean_site_from_the_fermi_level_eV": {"W": -0.18}, "other_relaxed_structures": [{"binding": "It is split into SiH3 (bonded to the surface's W) and H (bonded to the surface's W). Within the adsorbate 1 Si–H bond opened.", "energy_from_the_same_zero_eV": -1.19}], "structure": {"about": "In Å, from the slab's nearest atom, with z along the outward normal.", "cell_ang": [[10.951, 0.0, 0.0], [-3.65, 10.325, 0.0], [0.0, 0.0, 25.0]], "adsorbate": ["Si -1.97 3.60 2.22", "H -2.52 5.10 1.81", "H -3.23 3.19 2.89", "H -0.96 3.85 3.27", "H -1.08 0.97 1.20"], "nearest_atoms_of_the_slab": ["W 0.00 0.00 0.00", "W -1.86 5.14 0.03", "W -0.95 2.58 0.09", "W -2.66 -0.12 0.00", "O -5.01 3.41 1.14", "O -0.28 6.04 1.18", "O 1.48 0.81 1.17", "O 0.68 3.42 1.22", "W -4.49 5.06 0.00", "W -3.60 2.46 0.00", "O -4.06 0.79 1.16", "W -2.74 7.75 -0.04", "O -3.14 -1.78 1.16", "W -1.74 1.22 -2.23", "O -5.89 5.98 1.15", "W 1.93 2.47 0.00", "O -1.31 8.56 1.15", "W -1.71 -2.69 0.02"]}}, "as_the_other_functionals_relaxed_it": {"rev-vdW-DF2": {"lattice_longer_by_percent": 0.3, "bond_from_its_Si_to_W_ang": 2.58}, "vdW-DF2": {"lattice_longer_by_percent": 2.7, "bond_from_its_Si_to_W_ang": 2.64}, "RPBE": {"lattice_longer_by_percent": 1.1, "bond_from_its_Si_to_W_ang": 2.6}}, "orbital_levels_from_the_vacuum_eV": {"about": "An empty level within 1.2 eV of the vacuum is left out.", "r²SCAN+rVV10": {"free_adsorbate": {"highest_filled": -8.83}}}, "runs_below": "They are those on the slab with its adsorbate, and any that ran out of memory. The references' had like inputs, and are left out with their warnings. The first steps were stopped after six on purpose, which the DFT code can call a failure.", "run_times": ["relaxations with a learned potential, and not DFT (77 atoms): 14 s on one shared H100.", "search for poses with the learned potential PET-MAD-S 1.6.0 and D3 (77 atoms): 744 s on 16 vCPUs (Intel Xeon).", "r²SCAN+rVV10 first steps from several poses in the DFT code, 6 runs (77 atoms): 581 to 1,720 s each on 8 vCPUs (AMD EPYC, Intel Xeon).", "r²SCAN+rVV10 relaxation, 14 runs (77 atoms): 119 to 1,332 s each on 8 vCPUs (AMD EPYC).", "r²SCAN+rVV10 forces at displaced structures, for vibrations, in the DFT code, 3 runs (77 atoms): 3,384 to 3,688 s each on 8 vCPUs (AMD EPYC).", "run in the DFT code that needed more memory, 4 runs: 352 to 485 s each on 8 vCPUs (AMD EPYC).", "r²SCAN+rVV10 single point, 3 runs (77 atoms): 338 to 668 s each on 16 vCPUs (AMD EPYC, Intel Xeon).", "r²SCAN+rVV10 single point, 4 runs (77 atoms): 302 to 409 s each on 8 vCPUs (AMD EPYC, Intel Xeon).", "rev-vdW-DF2 relaxation (77 atoms): 172 s on 8 vCPUs (AMD EPYC).", "rev-vdW-DF2 single point (77 atoms): 97 s on 8 vCPUs (AMD EPYC).", "vdW-DF2 relaxation (77 atoms): 646 s on 8 vCPUs (Intel Xeon).", "vdW-DF2 single point (77 atoms): 122 s on 8 vCPUs (AMD EPYC).", "RPBE relaxation (77 atoms): 190 s on 8 vCPUs (AMD EPYC).", "RPBE single point (77 atoms): 84 s on 8 vCPUs (AMD EPYC)."]}